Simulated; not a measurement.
{"formula": "Ca3AsN", "space_group": "Pnma", "property": "Seebeck coefficient against doping and temperature", "of": {"carriers": "electrons"}, "method": {"name": "Boltzmann equation at a constant relaxation time, on r²SCAN's bands with spin–orbit coupling", "program": "The DFT code and BoltzTraP2 26.3.1", "known_error": "In our only tests with gaps over 1 eV in r²SCAN, on three oxides and TiCoSb, whose gaps reach 2.2 eV, it fell short of all 14 measured coefficients, typically by a third. Our checks add no k-points between the lines that a note describes, so a value can occasionally be off by several times what they show, above all where many bands cross near an edge, as in a supercell."}, "notes": ["Each mass is that of one parabolic band with as many electrons and the same conductivity or Seebeck coefficient.", "The values without an axis are for grains of all orientations side by side.", "While one sign of carrier conducts, the coefficient depends on how the relaxation time changes with energy, and not on its length. The second set of values has scattering in proportion to the density of states, which in doped crystals missed measurements by more, nearly always falling short, and sometimes had the wrong sign.", "The highest power factor is sought among the dopings of 10¹⁷ to 10²¹ per cm³ that give the coefficient the carriers' own sign, and leave the Fermi level within 0.5 eV of the gap.", "Doping only moves the Fermi level in the static crystal's bands, which is crude at 10²¹ per cm³. Phonon drag and polarons are left out, and whether the crystal can be so doped or so heated isn't calculated.", "The remaining notes are on the crystal's structure and ground state.", "The gap in r²SCAN is typically 20 to 30% too narrow, by our tests."], "structure": {"cell": {"a": 6.699, "b": 9.502, "c": 6.701}, "sites": [["Ca", "4c", 0.0062, 0.25, 0.0396], ["Ca", "8d", 0.2186, 0.0204, 0.7186], ["As", "4c", 0.4834, 0.25, -0.0019], ["N", "4a", 0, 0, 0]], "relaxed_in": "r²SCAN", "starting_structure": "a measured one from the Crystallography Open Database"}, "values": {"net_doping_per_cm3": [1e+18, 1e+19, 1e+20, 1e+21], "seebeck_coefficient_microvolt_per_K": {"300 K": [-440, -252, -100, -28], "600 K": [-547, -351, -171, -55], "900 K": [-606, -410, -222, -80]}, "seebeck_coefficient_with_scattering_by_density_of_states_microvolt_per_K": {"300 K": [-357, null, -60, -10], "600 K": [-473, -280, -115, -22], "900 K": [-535, -340, -159, -35]}, "seebeck_coefficient_by_axis_microvolt_per_K": {"a": {"300 K": [-460, -269, -105, -28], "600 K": [-558, -362, -177, -56], "900 K": [-613, -418, -227, -82]}, "b": {"300 K": [null, null, -92, -27], "600 K": [-531, -336, -162, -52], "900 K": [-594, -398, -213, -75]}, "c": {"300 K": [-461, -270, -105, -28], "600 K": [-559, -362, -177, -56], "900 K": [-613, -417, -227, -81]}}, "conductivity_over_relaxation_time_1e18_per_ohm_m_s": {"300 K": [0.063, 0.61, 5.6, 42], "600 K": [0.056, 0.56, 5.3, 41], "900 K": [0.052, 0.52, 5.0, 40]}, "conductivity_over_relaxation_time_by_axis_1e18_per_ohm_m_s": {"a": {"300 K": [0.05, 0.51, 5.2, 42], "600 K": [0.051, 0.51, 5.0, 41], "900 K": [0.049, 0.49, 4.8, 40]}, "b": {"300 K": [null, null, 6.6, 44], "600 K": [0.07, 0.68, 6.1, 43], "900 K": [0.06, 0.6, 5.6, 42]}, "c": {"300 K": [0.047, 0.48, 5.0, 40], "600 K": [0.048, 0.48, 4.8, 39], "900 K": [0.046, 0.46, 4.6, 38]}}, "undoped_seebeck_coefficient_microvolt_per_K": {"600 K": -127, "900 K": -105}, "undoped_seebeck_coefficient_with_scattering_by_density_of_states_microvolt_per_K": {"600 K": null, "900 K": null}, "undoped_seebeck_coefficient_by_axis_microvolt_per_K": {"a": {"600 K": null, "900 K": -54}, "b": {"600 K": null, "900 K": -180}, "c": {"600 K": -59, "900 K": -72}}, "undoped_conductivity_over_relaxation_time_1e18_per_ohm_m_s": {"600 K": 2.6e-05, "900 K": 0.0029}, "undoped_conductivity_over_relaxation_time_by_axis_1e18_per_ohm_m_s": {"a": {"600 K": 2.6e-05, "900 K": 0.0029}, "b": {"600 K": 2.9e-05, "900 K": 0.0031}, "c": {"600 K": 2.4e-05, "900 K": 0.0027}}, "undoped_carriers_of_each_sign_per_cm3": {"600 K": 260000000000000.0, "900 K": 3.1e+16}, "fermi_level_above_the_conduction_band_bottom_eV": {"300 K": [-0.06, 0.01, 0.11, 0.4], "600 K": [-0.19, -0.07, 0.08, 0.39], "900 K": [-0.34, -0.16, 0.04, 0.38]}, "conductivity_mass_in_electron_masses": {"300 K": [0.45, 0.46, 0.5, 0.67], "600 K": [0.5, 0.51, 0.53, 0.68], "900 K": [0.54, 0.55, 0.57, 0.7]}, "seebeck_mass_in_electron_masses": {"300 K": [0.66, 0.69, 0.78, 0.92], "600 K": [0.76, 0.76, 0.8, 0.92], "900 K": [0.81, 0.81, 0.83, 0.92]}, "highest_power_factor_over_relaxation_time_1e10_W_per_m_K2_s": {"300 K": 5.7, "600 K": 16, "900 K": 29}, "doping_at_that_power_factor_per_cm3": {"300 K": 6e+19, "600 K": 2e+20, "900 K": 4e+20}, "seebeck_coefficient_at_that_power_factor_microvolt_per_K": {"300 K": -126, "600 K": -131, "900 K": -134}, "gap_of_these_bands_eV": 1.24}, "ground_state": {"method": "r²SCAN", "program": "dft", "energy_above_hull_meV_per_atom": 0, "magnetic_order": "none"}, "notes_on_the_results": {"notes": ["The bands have a gap of 1.24 eV, against a gap of 1.26 eV without spin–orbit coupling.", "Within 0.3 eV of their bottom, the conduction bands have minima at Γ (one valley) and at Γ (one valley, 0.03 eV higher).", "The sums count the calculated bands' states within 1.2 eV of the band edges, with BoltzTraP2's limit on the Fermi function's argument (fd._FD_XMAX) set to 60. For the second set, our script finds the mean squared velocity at each energy in bins of 0.005 meV, on up to eight randomly shifted k-meshes.", "BoltzTraP2 interpolated the bands from 315 k-points that symmetry leaves distinct, and misses further points near the edges by about 1 meV. The crystal's lattice planes lie up to 9.5 Å apart, so each k-point near a band edge was put on a line of 12 across the zone, at right angles to those planes. As a check, the sums were repeated with lines of half as many, and with a Fourier series that is smoother from one line to the next, each time with other random shifts. That changes the given tables of Seebeck coefficients and conductivities by 5% or less, with a coefficient's size taken as at least 86 μV/K and at most 500. Any that it changes by over 5%, or doesn't give, is null, as is an axis's coefficient wherever its conductivity is. So is any mass or power factor that rests on one, or itself changes by over 10%, or whose best doping isn't settled.", "The undoped values hang on the gap, and the coefficient above all on the assumption that electrons and holes have the same relaxation time. At 600 and 900 K they hold only for a perfect crystal, since a real one's defects can outnumber so few carriers. At 300 K so few carriers cross the gap that they aren't given."]}, "run_times": {"this_property": ["r²SCAN+SOC single point with band energies, 3 runs (20 atoms, 24 k-points): from 36 s (bands at 26 k-points) to 54 s (bands at 55 k-points) on 16 vCPUs (AMD EPYC), summing to 2.3 min.", "r²SCAN+SOC single point with band energies, 2 runs (20 atoms, 24 k-points): 3.3 min (bands at 109 k-points) and 5.6 min (bands at 110 k-points) on 16 vCPUs (Intel Xeon).", "BoltzTraP2, band interpolation and Boltzmann transport, 3 runs (20 atoms, 14 bands): from 8 s to 10 s (both of those: 315 irreducible k-points) on 4 vCPUs (AMD EPYC), summing to 28 s.", "BoltzTraP2, band interpolation and search for valleys (20 atoms, 14 bands, 102 irreducible k-points): 2 s on 4 vCPUs (AMD EPYC).", "Together these used 3.0 vCPU-hours."]}}